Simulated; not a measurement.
{"film": "amorphous InGaZnO₄", "defect": "two H in an oxygen vacancy", "method": "Plane-wave PAW DFT in VASP 6.6.1, with the potentials In_d, Ga_d_GW, Zn, O and H, at 450 eV, in a periodic amorphous cell of about 72 metal atoms, made self-consistent at the one k-point (¼, ¼, ¼). Each run begins with a rough one in PBEsol, which in a charged cell gives a BRMIX warning, as it starts from neutral atoms. Every run is a single point at a structure that r²SCAN relaxed in our DFT code, in a cell that a learned potential had quenched. A defect's structure is a minimum from a search about one site. It needn't be the lowest there, nor its charge the stable one. The cell has one defect for about 100 O, and a uniform background cancels any charge. Its O are matched to the perfect film's by the least movement, which also names any vacant site, and a distance from the defect is from the nearest of that site and its H. r²SCAN and LAK are meta-GGAs, and HSE06 is a screened hybrid. A hyperfine coupling, as ESR or ENDOR sees it, is between the cell's one unpaired electron and a nucleus, with the atoms at rest, scalar relativity and no spin–orbit coupling. It has an isotropic (Fermi contact) part and a dipolar one, and its principal values include both. The core's polarisation is included for O, and left out for the metals. The nuclear g-factors are 5.586 for ¹H, −0.758 for ¹⁷O, 1.231 for ¹¹⁵In, 1.344 for ⁶⁹Ga and 0.350 for ⁶⁷Zn, from PySCF's table. An atom's spin is that within its own sphere, so the atoms' spins add up to less than one, and H's small sphere holds only about 37% of a neutral H atom's. The spread is the share of the atoms over which the spin lies, by the participation ratio of their spins' sizes. The pattern's standard deviation is that in field of all the ESR lines together, resolved splittings included, from the couplings of all the cell's In, Ga and H, taken as those isotopes, over all directions, at a g of 2 and in a much greater field. It isn't one line's width, and where one nucleus gives most of it, ESR may see separate lines. In, Ga and Zn count as bonded to O within 2.65, 2.35 and 2.5 Å, and to H within 2.45, 2.2 and 2.25, and H to O within 1.3.", "film's_making": "The film is modelled by 8 cubic, periodic and stoichiometric cells of 168 atoms, with no surface and no hydrogen of their own. A learned potential cooled each from a melt, at 10 K/ps from 1,900 to 700 K, at no pressure. r²SCAN relaxed the cells to zero pressure, though a cube keeps a shear stress of about 1 GPa, and aged them: it put a vacancy (neutral, and +2) or a proton at each O, or a hydride beside each metal atom, relaxed, undid that and relaxed again, and kept any form that was over 0.04 eV lower with no O–O or metal–metal bond. A wider search can still find lower ones. A sputtered or ALD film isn't made so, and its structure may differ.", "known_errors": "Such a form is almost never the stable one, and many sites have none. Of about 2,100, 99% lay over the mean of the two neighbouring charges in HSE06, and a neutral H atom by 1.7 to 3.2 eV. In eight small radicals in r²SCAN, each element's largest principal values were on average within 3% of those of PySCF with all electrons. In another, whose spin lies in a p orbital of O, r²SCAN's isotropic part there was 50% too large, and HSE06's 4%. At a Zn with spin in its d shell, the core's term that is left out can exceed the isotropic coupling. In six defects' cells in r²SCAN, four k-points moved the largest isotropic coupling by at most 3%, though in three the gap closed, so a larger cell, which wasn't tried, might not hold the electron so. LAK's and HSE06's values are at r²SCAN's structure, and would differ at their own. No second code has repeated a film.", "lab_check": "Against the largest principal values at ten nuclei, of interstitial Zn in ZnSe, H in CaF₂, muonium in MgO and the radicals ZnH, GaO and InO, HSE06's median miss was 5%, with eight within 30%, which passes our bars of 15% and three quarters. r²SCAN's was 5%, and LAK's 6%. But the only Ga and In among them, in GaO and InO, were 46 and 68% too small in HSE06, 30 and 44% in r²SCAN, and 10 and 12% in LAK. We found no measured coupling of a vacancy, or in a film.", "series": "Hyperfine couplings: pairs of H in oxygen vacancies in amorphous InGaZnO₄", "cell": {"name": "cell 2, site 136", "atoms_with_no_defect": "In24 Ga24 Zn24 O96", "side_Å": 12.93, "film's_density_g/cm³": 5.84}, "charge": "+1", "hydrogen_is": "two H on metals", "metals_about_the_vacant_site_in_the_perfect_film": "GaZn2", "atoms_within_4_Å_of_the_defect_or_described_below,_by_their_numbers_in_this_cell,_xyz_in_Å": "the vacant site: 0.74 0.04 -0.68; H 167: 0.00 0.00 0.00; H 168: 1.76 0.03 -0.37; Zn 71: 1.04 -1.28 0.27; Zn 51: -1.63 0.48 0.41; O 114: -1.07 1.05 2.19; O 138: -2.43 -0.85 -1.16; Zn 52: 3.70 1.70 -1.67; O 165: 0.21 -2.81 -0.73; O 95: 3.84 0.43 1.65; O 113: 2.60 -1.99 -2.33; O 123: 1.43 2.63 1.10; O 92: 1.74 -2.03 1.89; O 133: -2.31 1.82 -0.85; O 152: 4.27 -1.94 -0.02; Ga 35: 3.17 2.16 1.59; O 121: 3.08 0.84 -3.20; Zn 49: -1.57 -2.42 -1.78; O 77: 0.61 -0.60 -4.04; Ga 32: 2.39 -0.79 -3.65; Ga 44: 5.11 -0.38 0.55; Zn 65: 0.42 2.10 2.78; O 84: 4.13 2.67 -0.12; O 82: -3.29 -0.37 1.34; Zn 59: 3.12 -0.95 2.79; O 72: 5.29 0.38 -1.14; Ga 43: 1.63 -3.42 -1.78; Ga 45: -3.18 0.61 -1.96; Ga 25: -2.45 0.20 3.12; In 9: -3.46 3.47 -0.70", "electrons": "one fewer than O²⁻, OH⁻, H⁻ and H₂ need, as with a neutral H atom or a hole on O", "energy_over_the_mean_of_the_two_neighbouring_charges'_forms_in_HSE06_in_dft,_which_is_positive_if_this_form_is_never_the_stable_one_eV": 1.64, "spin's_spread": {"r²SCAN": 0.037, "LAK": 0.038, "HSE06": 0.033}, "atom_with_the_most_spin_in_its_sphere": {"r²SCAN": "H 168", "LAK": "H 168", "HSE06": "H 168"}, "nuclei,_which_are_any_H_and_the_atoms_with_the_most_spin_or_contact_density": [{"nucleus": "¹H of atom 168", "neighbours_(and_how_many_O_each_metal_has)": "Zn at 1.62 Å (2 O); nearest O at 2.93 and 2.94 Å; H at 1.80 Å", "spin_in_s,_p_and_d": {"r²SCAN": "0.185 0.000 0.000", "LAK": "0.187 0.000 0.000", "HSE06": "0.198 0.000 0.000"}, "isotropic_coupling_MHz": {"r²SCAN": 717, "LAK": 717, "HSE06": 751}, "principal_values_MHz": {"r²SCAN": [713, 716, 721], "LAK": [714, 717, 722], "HSE06": [747, 750, 756]}}, {"nucleus": "¹H of atom 167", "neighbours_(and_how_many_O_each_metal_has)": "Zn at 1.67 Å (2 O), Zn at 1.75 Å (4 O); nearest O at 2.66 and 2.82 Å; H at 1.80 Å", "spin_in_s,_p_and_d": {"r²SCAN": "0.121 0.001 0.000", "LAK": "0.123 0.001 0.000", "HSE06": "0.127 0.001 0.000"}, "isotropic_coupling_MHz": {"r²SCAN": 474, "LAK": 477, "HSE06": 488}, "principal_values_MHz": {"r²SCAN": [469, 472, 480], "LAK": [472, 475, 483], "HSE06": [483, 486, 496]}}, {"nucleus": "⁶⁷Zn of atom 71", "neighbours": "O at 1.92 and 2.00 Å; H at 1.62 and 1.67 Å; nearest metal Ga at 3.01 Å", "from_the_defect_Å": 1.62, "in_the_perfect_film": "O at 1.90, 1.93, 2.06 and 2.14 Å; nearest metal Ga at 3.03 Å", "moved_from_there_Å": 0.46, "spin_in_s,_p_and_d": {"r²SCAN": "-0.017 0.044 0.054", "LAK": "-0.019 0.041 0.057", "HSE06": "-0.018 0.049 0.049"}, "isotropic_coupling_MHz": {"r²SCAN": -83, "LAK": -88, "HSE06": -86}, "principal_values_MHz": {"r²SCAN": [-59, -89, -102], "LAK": [-63, -93, -107], "HSE06": [-61, -93, -105]}}, {"nucleus": "⁶⁷Zn of atom 51", "neighbours": "O at 1.96, 1.96, 2.08 and 2.20 Å; H at 1.75 Å; nearest metal Ga at 2.84 Å", "from_the_defect_Å": 1.75, "in_the_perfect_film": "O at 1.91, 1.96, 1.99 and 2.24 Å; nearest metal Ga at 2.90 Å", "moved_from_there_Å": 0.78, "spin_in_s,_p_and_d": {"r²SCAN": "0.008 0.024 0.041", "LAK": "0.007 0.024 0.042", "HSE06": "0.010 0.027 0.031"}, "isotropic_coupling_MHz": {"r²SCAN": 30.7, "LAK": 26.9, "HSE06": 35.4}, "principal_values_MHz": {"r²SCAN": [17.2, 28.7, 46.1], "LAK": [13.2, 24.8, 42.7], "HSE06": [23.9, 31.9, 50.5]}}, {"nucleus": "¹⁷O of atom 114", "neighbours_(and_how_many_O_each_metal_has)": "Ga at 1.87 Å (5 O), Zn at 1.92 Å (4 O), Zn at 1.96 Å (4 O)", "from_the_defect_Å": 2.66, "in_the_perfect_film": "Ga at 1.87 Å (5 O), Zn at 1.90 Å (4 O), Zn at 1.91 Å (4 O)", "moved_from_there_Å": 0.31, "spin_in_s,_p_and_d": {"r²SCAN": "0.004 0.069 0.000", "LAK": "0.004 0.071 0.000", "HSE06": "0.004 0.058 0.000"}, "isotropic_coupling_MHz": {"r²SCAN": -32.9, "LAK": -35.9, "HSE06": -27.7}, "principal_values_MHz": {"r²SCAN": [-19.6, -19.7, -59.3], "LAK": [-23.1, -23.5, -61.1], "HSE06": [-16.5, -16.5, -50.3]}}, {"nucleus": "¹⁷O of atom 138", "neighbours_(and_how_many_O_each_metal_has)": "Ga at 1.83 Å (4 O), Zn at 1.89 Å (4 O), Zn at 2.20 Å (4 O), In at 2.30 Å (6 O)", "from_the_defect_Å": 2.82, "in_the_perfect_film": "Ga at 1.84 Å (4 O), Zn at 1.91 Å (4 O), Zn at 2.24 Å (4 O), In at 2.27 Å (5 O)", "moved_from_there_Å": 0.18, "spin_in_s,_p_and_d": {"r²SCAN": "0.003 0.039 0.000", "LAK": "0.003 0.040 0.000", "HSE06": "0.003 0.032 0.000"}, "isotropic_coupling_MHz": {"r²SCAN": -23.7, "LAK": -25.2, "HSE06": -19.9}, "principal_values_MHz": {"r²SCAN": [-16.0, -16.2, -38.9], "LAK": [-17.7, -18.0, -39.8], "HSE06": [-13.4, -13.5, -32.7]}}, {"nucleus": "⁶⁷Zn of atom 52", "neighbours": "O at 1.86, 1.87, 2.13 and 2.16 Å; nearest metal In at 2.87 Å", "from_the_defect_Å": 2.88, "in_the_perfect_film": "O at 1.89, 1.90, 2.04 and 2.12 Å; nearest metal In at 2.87 Å", "moved_from_there_Å": 0.13, "spin_in_s,_p_and_d": {"r²SCAN": "-0.001 0.000 0.004", "LAK": "-0.001 0.000 0.005", "HSE06": "-0.001 0.000 0.003"}, "isotropic_coupling_MHz": {"r²SCAN": -4.4, "LAK": -5.3, "HSE06": -3.8}, "principal_values_MHz": {"r²SCAN": [-3.7, -4.2, -5.5], "LAK": [-4.5, -5.0, -6.5], "HSE06": [-3.1, -3.7, -4.6]}}, {"nucleus": "¹¹⁵In of atom 9", "neighbours": "O at 2.01, 2.05, 2.08, 2.30 and 2.34 Å; nearest metal Ga at 3.14 Å", "from_the_defect_Å": 4.95, "in_the_perfect_film": "O at 2.02, 2.05, 2.09, 2.33 and 2.35 Å; nearest metal Ga at 3.13 Å", "moved_from_there_Å": 0.07, "spin_in_s,_p_and_d": {"r²SCAN": "0.001 0.001 0.000", "LAK": "0.001 0.001 0.000", "HSE06": "0.000 0.000 0.000"}, "isotropic_coupling_MHz": {"r²SCAN": 15.3, "LAK": 13.2, "HSE06": 11.3}, "principal_values_MHz": {"r²SCAN": [14.6, 14.6, 16.7], "LAK": [12.5, 12.5, 14.7], "HSE06": [10.7, 10.7, 12.6]}}], "ESR_pattern's_standard_deviation_mT": {"whole": {"r²SCAN": 15.5, "LAK": 15.5, "HSE06": 16.1}, "without_the_nucleus_that_adds_most": {"r²SCAN": 8.7, "LAK": 8.7, "HSE06": 8.9}}, "run_times": ["r²SCAN single point with spin, and hyperfine couplings, in VASP (169 atoms): 1,677 s on 16 vCPUs (Intel Xeon).", "LAK single point with spin, and hyperfine couplings, in VASP (169 atoms): 2,210 s on 16 vCPUs (AMD EPYC).", "HSE06 single point with spin, and hyperfine couplings, in VASP (169 atoms): 5,055 s on 32 vCPUs (AMD EPYC)."]}